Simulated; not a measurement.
{"material": "amorphous Si₂₇As₂₀Te₅₃", "nominal_atomic_percent": {"As": 20.0, "Si": 27.0, "Te": 53.0}, "how_its_cells_were_made": "A learned potential (a NEP) cooled 6 melts of about 100 atoms (starting temperature 1200 K) at 0.7 K/ps, under 0.3 GPa, and another, PET-MAD, annealed them. VASP, in r²SCAN+rVV10 without spin, then relaxed each glass's atoms and volume at 0 K. The melts were cooled under a load, which was chosen to bring six trial glasses near their measured densities. So fast a quench leaves more disorder than a real glass has, and the composition may really crystallise or unmix.", "cell": "Number 1 of 6. One cell's values scatter about the glass's.", "atoms_in_the_cell": {"As": 20, "Si": 27, "Te": 53}, "structure": {"method": "A learned potential's quench, last relaxed in r²SCAN+rVV10 by our DFT code.", "cubic_cell_side_angstrom": 14.84, "positions_angstrom": {"As": [[4.75, 5.84, 14.09], [12.51, 4.96, 1.76], [12.36, 8.39, 0.06], [11.34, 6.11, 9.61], [13.64, 4.23, 6.77], [5.09, 2.36, 14.22], [5.11, 0.03, 13.36], [5.96, 12.92, 2.99], [8.92, 7.76, 13.05], [7.67, 8.07, 3.6], [2.45, 1.44, 5.63], [7.98, 0.06, 11.64], [4.21, 14.3, 4.19], [10.04, 1.43, 8.4], [12.1, 3.66, 9.56], [13.71, 12.48, 4.48], [6.9, 9.25, 13.03], [5.77, 12.21, 6.88], [4.33, 9.84, 3.9], [3.61, 3.6, 5.89]], "Si": [[12.53, 2.26, 5.93], [0.9, 2.48, 4.16], [9.11, 4.59, 6.75], [3.47, 14.22, 0.14], [8.06, 0.14, 7.78], [3.94, 11.74, 2.5], [5.22, 7.58, 12.51], [9.99, 8.64, 0.22], [2.88, 9.97, 5.77], [5.37, 3.94, 11.0], [2.56, 6.81, 14.34], [11.14, 12.02, 1.8], [6.1, 11.27, 4.72], [11.87, 14.58, 14.05], [5.58, 10.21, 8.22], [3.62, 0.6, 11.57], [7.1, 10.48, 11.0], [14.75, 11.25, 6.3], [6.31, 2.87, 9.13], [10.09, 0.89, 10.79], [0.53, 3.29, 8.16], [6.79, 0.65, 9.64], [5.78, 3.06, 6.81], [12.74, 8.8, 12.59], [4.03, 0.66, 2.12], [5.74, 6.52, 1.27], [9.33, 7.3, 2.08]], "Te": [[11.96, 14.14, 11.53], [14.17, 6.84, 11.75], [3.55, 11.66, 0.0], [10.2, 14.21, 2.69], [8.6, 3.99, 9.17], [1.95, 13.17, 3.24], [10.81, 2.95, 1.24], [10.49, 9.12, 11.4], [11.54, 5.93, 14.41], [2.14, 2.44, 1.95], [11.25, 6.49, 3.5], [13.09, 12.62, 0.31], [13.48, 7.42, 9.05], [5.7, 6.35, 10.33], [0.65, 5.28, 14.18], [14.53, 3.49, 10.52], [4.12, 8.4, 7.3], [0.59, 8.99, 5.36], [9.46, 14.71, 0.04], [1.09, 0.88, 7.76], [7.92, 5.24, 1.47], [8.32, 12.51, 7.47], [2.89, 8.57, 12.51], [1.21, 0.31, 14.22], [4.42, 14.8, 9.26], [2.63, 4.66, 8.05], [4.72, 11.09, 10.44], [7.74, 9.12, 8.92], [13.58, 1.21, 3.89], [6.48, 8.93, 1.39], [2.21, 12.11, 6.98], [10.62, 6.56, 7.1], [14.16, 10.93, 12.29], [3.09, 3.13, 11.8], [2.42, 7.95, 1.79], [10.18, 2.84, 5.18], [6.84, 1.02, 5.72], [3.95, 6.02, 3.0], [8.47, 10.34, 4.63], [6.27, 1.8, 1.7], [7.1, 3.27, 12.78], [9.22, 11.03, 0.53], [0.24, 4.87, 4.65], [11.49, 13.06, 5.79], [0.61, 10.39, 9.92], [13.32, 11.36, 8.36], [6.84, 5.14, 5.79], [12.35, 0.19, 7.59], [12.21, 10.5, 3.54], [10.87, 3.1, 11.82], [1.55, 14.02, 11.71], [13.07, 1.81, 0.09], [8.86, 12.29, 11.41]]}}, "density": {"method": "The volume that VASP's r²SCAN+rVV10 gave after the learned potential's quench.", "known_error": "It was about 4% under the measured density in 32 chalcogenide glasses and films.", "g_per_cm3": 4.58}, "thermal_conductivity": {"method": "Calculated by the harmonic theory of Allen and Feldman, in r²SCAN+rVV10 without spin, by our plane-wave PAW DFT code. That relaxed the cell's atoms again at its volume, to 0.003 eV/Å, and found its force constants by perturbation theory, at 300 eV and Γ. They were interpolated to 4×4×4 wavevectors, with the long-ranged forces of the Born charges. A mode's diffusivity sums its couplings to the others by the heat flux, and we gave that sum's delta function a Gaussian's standard deviation of 0.37 meV, which is four spacings of the lower half of the modes. The modes have Bose–Einstein statistics, and the structure is frozen at every temperature. Anharmonicity, the long free paths of sound waves, any electrons' heat and a film's interfaces are left out.", "known_error": "It usually reads low, and it failed its check on changes. For about 35 chalcogenide glasses and films at room temperature, it gave a median of about 0.75 of the measured value, and 0.6 to 1.15 for eight in ten. Most bulk selenides read about 0.7, as did Ge₂Sb₂Te₅, the best-measured film, while one laboratory's films and two Te-rich glasses mostly read high. It followed the changes among bulk Ge–Ga–Se glasses, but among like tellurides it did worse than assuming none. Other temperatures are unchecked, and many such glasses soften or crystallise below 600 K.", "at_300_k_w_per_m_k": 0.124, "along_x_y_and_z_at_300_k_w_per_m_k": [0.133, 0.112, 0.126], "by_temperature_w_per_m_k": {"100 K": 0.112, "150 K": 0.118, "200 K": 0.121, "250 K": 0.123, "300 K": 0.124, "400 K": 0.125, "500 K": 0.125, "600 K": 0.125}}, "dielectric_response": {"method": "Perturbation theory in r²SCAN+rVV10 by our DFT code, on one shifted k-point, with the ions' part from the harmonic modes at Γ. One soft mode can dominate that part in a cell.", "known_error": "These weren't checked against measurements, and defect levels in a quenched cell's gap can inflate them. In 99 chalcogenide cells the electronic constant was a median 6% above that of a method in VASP, and the static one 9%.", "electronic_dielectric_constant": 10.6, "static_dielectric_constant": 14.3, "mean_born_charges_e": {"As": 0.05, "Si": 1.7, "Te": -0.89}}, "run_times": ["r²SCAN+rVV10 relaxation, perturbation theory with a field and Allen–Feldman sums in our DFT code (100 atoms): 942 s on 16 vCPUs (AMD EPYC)."]}